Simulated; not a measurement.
{"formula": "Rb3Mg2SnBr9", "space_group": "P-3m1", "property": "relaxed structure and formation energy", "method": {"name": "r²SCAN+rVV10", "program": "dft"}, "notes": ["A learned potential took the relaxation's first steps, and DFT finished it. No distortion of lower symmetry was looked for, except any that an order of spins or orbitals brings, so the crystal may be unstable against one.", "The values with spin–orbit coupling rest on a further run, with no atom moved. All the others leave it out.", "The hull is built from a list of measured and predicted phases of these elements, in the same method. Most of those were relaxed by a learned potential and then loosely by DFT, which in a few left the potential's cell as it was.", "A label such as Rb1 counts that element's sites, in the structure's order.", "The formation energy is relative to bcc Rb, hcp Mg, grey Sn and solid Br₂.", "Our list of phases has no other structure of this formula, so none was compared.", "The gap of a halide in r²SCAN+rVV10 is typically 25 to 35% too narrow, by our tests."], "structure": {"cell": {"a": 7.687, "c": 9.498}, "sites": [["Rb", "1a", 0, 0, 0], ["Rb", "2d", "1/3", "2/3", 0.3289], ["Mg", "2d", "1/3", "2/3", 0.8453], ["Sn", "1b", 0, 0, 0.5], ["Br", "3e", 0.5, 0, 0], ["Br", "6i", 0.1737, 0.8263, 0.6805]], "relaxed_in": "r²SCAN+rVV10", "before_relaxation": {"source": "a calculated one from the Alexandria database", "space_group": "P-3m1", "cell": {"a": 7.834, "c": 9.677}, "sites": [["Rb", "1a", 0, 0, 0], ["Rb", "2d", "1/3", "2/3", 0.3247], ["Mg", "2d", "1/3", "2/3", 0.844], ["Sn", "1b", 0, 0, 0.5], ["Br", "3e", 0.5, 0, 0], ["Br", "6i", 0.1736, 0.8264, 0.6804]]}}, "values": {"formation_energy_eV_per_atom": -1.633, "energy_above_hull_meV_per_atom": 44, "cohesive_energy_eV_per_atom": 3.16, "band_gap_eV": 2.78, "gap_is_direct": false, "least_direct_gap_eV": 3.33, "density_g_per_cm3": 3.9, "volume_Å3_per_atom": 32.41, "magnetic_order": "none", "formation_energy_with_spin_orbit_eV_per_atom": -1.628, "band_gap_with_spin_orbit_eV": 2.73, "least_direct_gap_with_spin_orbit_eV": 3.27, "dimensions_of_bonding": 3, "is_polar": false, "nearest_neighbours_Å": {"Mg–Br": 2.64, "Sn–Br": 2.88, "Rb–Br": 3.82}, "neighbours": {"Rb1": "12 Br (6 at 3.82 and 6 at 3.84 Å) [RbBr₁₂ cuboctahedron]", "Rb2": "12 Br (3 at 3.83, 6 at 3.85 and 3 at 3.96 Å) [RbBr₁₂ cuboctahedron]", "Mg": "6 Br (3 at 2.64 and 3 at 2.66 Å) [MgBr₆ octahedron]", "Sn": "6 Br at 2.88 Å [SnBr₆ octahedron]", "Br1": "2 Mg at 2.66 Å (180° apart) and 4 Rb (2 at 3.83 and 2 at 3.84 Å)", "Br2": "1 Mg at 2.64 Å, 1 Sn at 2.88 Å and 4 Rb (1 at 3.82, 2 at 3.85 and 1 at 3.96 Å)"}, "lowest_mixture_of_other_formulas": [{"formula": "RbMgBr3", "space_group": "P6_3/mmc", "share_of_atoms": 0.667, "formation_energy_eV_per_atom": -1.848, "structure_is_by_analogy": true}, {"formula": "Rb3Sn2Br7", "space_group": "P2_1/c", "share_of_atoms": 0.2, "formation_energy_eV_per_atom": -1.453, "structure_is_by_analogy": true}, {"formula": "RbSn2Br5", "space_group": "I4/mcm", "share_of_atoms": 0.133, "formation_energy_eV_per_atom": -1.161, "structure_is_from": "the Materials Project"}], "energy_above_that_mixture_meV_per_atom": 44}, "notes_on_the_results": {"notes": ["Through its 6 Br, Mg shares corners with 3 Mg (Mg–Br–Mg 180°) and 3 Sn. Through its 6 Br, Sn shares corners with 6 Mg. That count leaves out Rb.", "No moments survive from a start with parallel spins.", "The band gap is indirect, from H to A. The least direct gap lies at M."], "on_the_method": {"known_error": "On compounds with a large volume per atom in our tests, it missed measured formation enthalpies by 0.06 eV per atom and volumes by 1.7% on average. Its competing phases and elements may have used any of our builds. Put on one zero, their energies agreed within 0.13 meV per atom in nine of ten, but about one magnetic run in fifty ended in another state."}}, "run_times": {"relaxation_and_ground_state": ["The learned potential PET-MAD, first guess at the structure, which DFT may not use (15 atoms): 11 s on 4 vCPUs (AMD EPYC).", "r²SCAN+rVV10 single point, 3 runs (15 atoms): from 13 s (18 k-points) to 15 s (18 k-points, spin-polarised) on 4 vCPUs (Intel Xeon), summing to 42 s.", "r²SCAN+rVV10 relaxation (15 atoms, 18 k-points, 5 steps): 29 s on 4 vCPUs (Intel Xeon).", "r²SCAN+rVV10 single point with band energies (15 atoms, 18 k-points, bands at 25 k-points): 7 s on 16 vCPUs (Intel Xeon).", "r²SCAN+rVV10 single point with band energies (15 atoms, 18 k-points, bands at 11 k-points): 22 s on 4 vCPUs (Intel Xeon).", "r²SCAN+rVV10+SOC single point with band energies (15 atoms, 18 k-points, bands at 7 k-points): 10 s on 16 vCPUs (Intel Xeon).", "Together these used 11 vCPU-minutes."]}}